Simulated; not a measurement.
{"formula": "BaMnO3", "space_group": "P6_3/mmc", "property": "electric field gradients and quadrupole couplings", "method": {"name": "r²SCAN+U (U = 1.7 eV on Mn)", "program": "dft", "known_error": "In our tests on 74 crystals, none a known magnet or with a U, 83 quadrupole couplings lay typically 10% from the measured ones, but small ones can be far off, and in four salts with nearly degenerate d orbitals Fe's Mössbauer splittings were mostly 1.6 to 3 times too large."}, "notes": ["The gradients are for atoms at rest. Vzz is the tensor's principal value of largest size. A coupling is the size of eQVzz/h, for the isotope's tabulated quadrupole moment Q (Stone, IAEA, INDC(NDS)-0833, 2021). A site's number counts its element's sites in the structure's order.", "The gradients are those of the magnetic state, whose order, uneven filling of the orbitals or slight distortion can give a site a gradient or an asymmetry that the structure's symmetry forbids. Where it makes a site's atoms differ, the largest is given. An NQR line leaves out the hyperfine field of that order, which would split it.", "The remaining notes are on the crystal's structure and ground state.", "In our tests on oxides, the gap in r²SCAN with a U missed measured ones by 0.5 eV on average, and was about as often too wide as too narrow.", "r²SCAN+U can choose the wrong magnetic order, or give one to a crystal that really has none."], "structure": {"cell": {"a": 5.682, "c": 18.809}, "sites": [["Ba", "2a", 0, 0, 0], ["Ba", "2b", 0, 0, 0.25], ["Ba", "4f", "1/3", "2/3", 0.1278], ["Mn", "4f", "1/3", "2/3", 0.5531], ["Mn", "4f", "1/3", "2/3", 0.6849], ["O", "6g", 0.5, 0, 0], ["O", "6h", 0.5178, 0.0356, 0.25], ["O", "12k", 0.1866, 0.3732, 0.6205]], "relaxed_in": "r²SCAN+U (U = 1.7 eV on Mn)", "starting_structure": "a measured one from the Crystallography Open Database"}, "values": {"sites": {"Ba1": {"Vzz_1e21_V_per_m2": 8.45, "asymmetry": 0.0, "isotope": "137Ba", "quadrupole_coupling_size_MHz": 48.2, "highest_NQR_line_MHz": 24.1}, "Ba2": {"Vzz_1e21_V_per_m2": 12.8, "asymmetry": 0.0, "isotope": "137Ba", "quadrupole_coupling_size_MHz": 73.0, "highest_NQR_line_MHz": 36.5}, "Ba3": {"Vzz_1e21_V_per_m2": 4.83, "asymmetry": 0.0, "isotope": "137Ba", "quadrupole_coupling_size_MHz": 27.6, "highest_NQR_line_MHz": 13.8}, "Mn1": {"Vzz_1e21_V_per_m2": -0.33, "asymmetry": 0.0, "Vzz_axis": "along c", "isotope": "55Mn", "quadrupole_coupling_size_MHz": 2.66, "highest_NQR_line_MHz": 0.798}, "Mn2": {"Vzz_1e21_V_per_m2": -2.03, "asymmetry": 0.0, "Vzz_axis": "along c", "isotope": "55Mn", "quadrupole_coupling_size_MHz": 16.2, "highest_NQR_line_MHz": 4.85}, "O1": {"Vzz_1e21_V_per_m2": 10.3, "asymmetry": 0.04, "isotope": "17O", "quadrupole_coupling_size_MHz": 6.38, "highest_NQR_line_MHz": 1.91}, "O2": {"Vzz_1e21_V_per_m2": -6.41, "asymmetry": 0.08, "isotope": "17O", "quadrupole_coupling_size_MHz": 3.97, "highest_NQR_line_MHz": 1.19}, "O3": {"Vzz_1e21_V_per_m2": -8.45, "asymmetry": 0.29, "isotope": "17O", "quadrupole_coupling_size_MHz": 5.23, "highest_NQR_line_MHz": 1.54}}}, "ground_state": {"method": "r²SCAN+U", "program": "dft", "energy_above_hull_meV_per_atom": 0, "magnetic_order": "antiferromagnetic"}, "notes_on_the_results": {"notes": ["By Löwdin's projections, Mn1's d orbitals hold 5.02 electrons, and dxy + dx²−y² − (dxz + dyz)/2 − dz² is −0.02, with z along the axis of Vzz; Mn2's d orbitals hold 5.06 electrons, and dxy + dx²−y² − (dxz + dyz)/2 − dz² is 0.00, with z along the axis of Vzz. These counts move charge from anions to cations, so they compare only between sites with like neighbours, and to about 0.03 electron. A positive imbalance makes Vzz more positive, but uneven p orbitals, which aren't counted, often outweigh it."]}, "run_times": {"this_property": ["r²SCAN+U single point with electric field gradients (40 atoms, 98 k-points, spin-polarised): 78 s on 16 vCPUs (AMD EPYC).", "r²SCAN+U single point (40 atoms, 98 k-points, spin-polarised): 85 s on 16 vCPUs (AMD EPYC).", "Together these used 43 vCPU-minutes."]}}